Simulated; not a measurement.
{"formula": "Hf6Al2N", "space_group": "Fm-3m", "property": "electron–phonon coupling and superconductivity", "method": {"name": "Harmonic phonons and their coupling to the electrons by linear response in r²SCAN, without spin–orbit coupling, and then the isotropic Eliashberg equations, with an assumed μ* of 0.13, the conventional value (arXiv:cond-mat/9604124), which we take at the phonons' root mean square energy", "program": "dft", "known_error": "In our tests on 39 superconductors it gave 0.3 to 5.5 times the measured transition temperature, and typically 1.3 times, on 20 its λ was typically 1.5 times the value inferred from experiment, and a few metals that hardly superconduct, or don't, got transitions of up to 12 K."}, "notes": ["The mesh of phonons stands for a supercell 12 Å wide. The electrons' smearing of 0.4 eV, with which the phonons were calculated, can hide a weak charge-density wave. For the sums over the Fermi surface, the phonons and their coupling were interpolated onto a much denser mesh.", "Our own script gets the gap at 0 K, which is Δ and not 2Δ, from the isotropic transition by Mitrović's fit, the coherence length from that gap, and the penetration depth from λ and the plasma energy, as means over directions for a crystal without defects."], "caution": "Some of these results are doubtful; see the notes after them.", "structure": {"cell": {"a": 8.74}, "sites": [["Hf", "24e", 0.2551, 0, 0], ["Al", "8c", 0.25, 0.25, 0.25], ["N", "4a", 0, 0, 0]], "relaxed_in": "r²SCAN", "starting_structure": "a calculated one from the Alexandria database"}, "values": {"electron_phonon_coupling_lambda": 1.0, "lambda_by_the_element_that_moves": {"Hf": 0.9, "Al": 0.06, "N": 0.04}, "three_lowest_branches_share_of_lambda_percent": 16, "most_strongly_coupled_share_of_the_zone_that_gives_half_of_lambda_percent": 45, "superconducting_temperature_K": 8.8, "superconducting_temperature_at_other_mu_star_K": {"0.10": 11, "0.16": 7.2}, "superconducting_temperature_anisotropic_K": 9.5, "superconducting_temperature_by_mcmillans_formula_K": 9.0, "superconducting_temperature_by_allen_and_dynes_formula_K": 9.6, "superconducting_gap_meV": 1.5, "gap_spread_percent": 10, "london_penetration_depth_nm": 120, "coherence_length_nm": 14, "sommerfeld_coefficient_with_phonon_enhancement_mJ_per_K2_per_mol_of_formula_units": 41, "states_of_both_spins_at_fermi_level_per_eV_per_atom": 0.97, "plasma_energy_eV": 2.3, "root_mean_square_fermi_speed_1e6_m_per_s": 0.2, "coupling_weighted_logarithmic_mean_phonon_energy_meV": 13, "coupling_weighted_root_mean_square_phonon_energy_meV": 18, "lambda_times_mean_square_phonon_energy_meV2": 320, "phonon_energy_below_which_half_of_lambda_lies_meV": 12, "highest_phonon_energy_meV": 62}, "ground_state": {"method": "r²SCAN", "program": "dft", "energy_above_hull_meV_per_atom": 108, "magnetic_order": "none"}, "notes_on_the_results": {"notes": ["The density of states is averaged over much less than 0.1 eV, and a mean over that range differs from it.", "The anisotropic transition temperature is from equations that let the gap vary over the Fermi surface, and follow the density of states away from the Fermi level. At a quarter of that temperature, the middle 90% of the states at the Fermi level have gaps of 1.49 to 1.65 meV, a spread of 10% of their mean.", "With an eighth of the points on the mesh for the Fermi surface, λ comes out 2% lower, and the transition 0.3 K lower. The full mesh's density of states is within 3% of the converged one. The phonons' own mesh wasn't refined."]}, "run_times": {"this_property": ["r²SCAN single point, 2 runs (9 atoms): 6 s (4×4×4 k-mesh) and 7 s (8×8×8 k-mesh) on 4 vCPUs.", "r²SCAN relaxation (9 atoms, 6×6×6 k-mesh, 2 steps): 6 s on 4 vCPUs (AMD EPYC).", "r²SCAN DFPT electron–phonon coupling with its ground state, Boltzmann resistivity and Eliashberg equations (9 atoms, 6×6×6 k-mesh, 2×2×2 q-mesh, 14×14×14 fine k- and q-mesh): 8.6 min on 16 vCPUs (AMD EPYC).", "Together these used 2.3 vCPU-hours."]}}